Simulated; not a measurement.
{"formula": "AgIn2Te3At", "space_group": "Cm", "property": "relaxed structure and formation energy", "method": {"name": "r²SCAN+rVV10", "program": "our DFT code", "known_error": "On compounds with a large volume per atom in our tests, it missed measured formation enthalpies by 0.06 eV per atom and volumes by 1.7% on average."}, "notes": ["A learned potential took the relaxation's first steps, and DFT finished it. No distortion of lower symmetry was looked for, except any that an order of spins or orbitals brings, so the crystal may be unstable against one.", "The values with spin–orbit coupling rest on a further run, with no atom moved. All the others leave it out. In our tests on six compounds, our DFT code and VASP differed by 0.01 eV per atom on average in the coupling's effect on the formation energy.", "The hull is built from a list of measured and predicted phases of these elements, in the same method. Most of those were relaxed by a learned potential and then loosely by DFT, which in a few left the potential's cell as it was.", "A label such as In1 counts that element's sites, in the structure's order.", "Our list of phases has no other structure of this formula, so none was compared.", "Nearly all the compounds of At from which the hull is built are copies of like elements' compounds, so a missing competing phase is likelier than usual.", "Spin–orbit coupling, left out unless a result names it, is strong in At. In our r²SCAN tests it raised four astatides' formation energies by 0.2 eV per At atom, lowered KAtF₄'s by as much, and narrowed the astatides' gaps by up to 0.9 eV.", "Astatine has no stable isotope, so this crystal is radioactive.", "r²SCAN+rVV10 puts Cu's and Ag's filled d levels too high, so such a compound's gap is typically 0.6 to 1.1 eV too narrow, and can close.", "With spin–orbit coupling a gap in r²SCAN+rVV10 is usually too narrow, so it needn't be nearer the real one than the gap without."], "caution": "Some of these results are doubtful; see the notes after them.", "values": {"formation_energy_eV_per_atom": -0.358, "energy_above_hull_meV_per_atom": 17, "band_gap_eV": 0.67, "gap_is_direct": true, "least_direct_gap_eV": 0.67, "density_g_per_cm3": 6.04, "volume_Å3_per_atom": 36.52, "magnetic_order": "none", "formation_energy_with_spin_orbit_eV_per_atom": -0.337, "band_gap_with_spin_orbit_eV": 0.51, "least_direct_gap_with_spin_orbit_eV": 0.51, "dimensions_of_bonding": 3, "is_polar": true, "nearest_neighbours_Å": {"Ag–Te": 2.72, "In–Te": 2.78, "In–At": 2.85}, "neighbours": {"Ag": "3 Te (1 at 2.72 and 2 at 2.76 Å) and 1 At at 2.96 Å [AgTe₃At tetrahedron, angles 104 to 117°]", "In1": "3 Te (1 at 2.78 and 2 at 2.84 Å) and 1 At at 2.85 Å [InTe₃At tetrahedron, angles 102 to 116°]", "In2": "4 Te (2 at 2.79, 1 at 2.80 and 1 at 2.84 Å) [InTe₄ tetrahedron, angles 106 to 112°]", "Te1": "2 Ag at 2.76 Å and 2 In at 2.78 and 2.80 Å", "Te2": "3 In at 2.84 Å", "Te3": "1 Ag at 2.72 Å and 2 In at 2.79 Å", "At": "1 In at 2.85 Å and 1 Ag at 2.96 Å (In–At–Ag 110°)"}, "lowest_mixture_of_other_formulas": [{"formula": "AgInTe2", "space_group": "I-42d", "share_of_atoms": 0.571, "formation_energy_eV_per_atom": -0.325, "structure_is_from": "the Materials Project"}, {"formula": "InTeAt", "space_group": "P2_1/c", "share_of_atoms": 0.429, "formation_energy_eV_per_atom": -0.442, "structure_is_by_analogy": true}], "energy_above_that_mixture_meV_per_atom": 17}, "structure": {"cell": {"a": 14.756, "b": 4.445, "c": 7.917, "beta": 100.05}, "sites": [["Ag", "2a", 0, 0, 0], ["In", "2a", 0.2569, 0, 0.7133], ["In", "2a", 0.5013, 0, 0.4762], ["Te", "2a", 0.4479, 0, 0.7986], ["Te", "2a", 0.6956, 0, 0.4993], ["Te", "2a", 0.9251, 0, 0.2906], ["At", "2a", 0.203, 0, 0.0417]], "relaxed_in": "r²SCAN+rVV10", "before_relaxation": {"source": "a guess, made by putting other elements into another crystal's structure, with its cell estimated from like compounds, by learned potentials and a fit to DFT's volumes", "space_group": "Cm", "cell": {"a": 14.925, "b": 4.488, "c": 8.033, "beta": 98.71}, "sites": [["Ag", "2a", 0, 0, 0], ["In", "2a", 0.26, 0, 0.7198], ["In", "2a", 0.5053, 0, 0.4843], ["Te", "2a", 0.4489, 0, 0.8037], ["Te", "2a", 0.6982, 0, 0.5154], ["Te", "2a", 0.9342, 0, 0.3006], ["At", "2a", 0.2018, 0, 0.0438]]}}, "notes_on_the_results": {"notes": ["With a gap as narrow as this crystal's, r²SCAN+rVV10 can put the wrong valley lowest, as it does in Ge.", "Through its 3 Te, Ag shares corners with 2 Ag (Ag–Te–Ag 107°) and 6 In. Through its 3 Te, In1 shares corners with 2 Ag and 5 In (In–Te–In 102 to 105°). Through its 4 Te, In2 shares corners with 4 Ag and 5 In (In–Te–In 102 to 106°). That count leaves out At.", "The formation energy is relative to fcc Ag, fcc In, trigonal Te and solid At₂ (a calculated form, as the solid has never been made).", "The relaxed crystal is itself among the listed phases, one built by analogy with a form of AgIn₂Te₃I.", "No moments survive from a start with parallel spins.", "The band gap is direct, at Γ.", "Spin–orbit coupling changes the gap by at most a third, and on average narrows the direct gaps by under a third of the least one, so the bands are taken not to be inverted by it."]}, "run_times": {"relaxation_and_ground_state": ["The learned potential PET-MAD, first guess at the structure, which DFT may not use (7 atoms): 13 s on 4 vCPUs (AMD EPYC).", "Our DFT code, r²SCAN+rVV10 single point, 3 runs (7 atoms): from 42 s (60 k-points) to 1.8 min (36 k-points, spin-polarised) on 4 vCPUs (Intel Xeon), summing to 4.1 min.", "Our DFT code, r²SCAN+rVV10 relaxation, 2 runs (7 atoms): 48 s (160 k-points, 3 steps) and 4.0 min (80 k-points, 14 steps) on 16 vCPUs (Intel Xeon).", "Our DFT code, r²SCAN+rVV10 single point with band energies (7 atoms, 96 k-points, bands at 141 k-points): 30 s on 16 vCPUs (Intel Xeon).", "Our DFT code, r²SCAN+rVV10 single point with band energies (7 atoms, 96 k-points, bands at 5 k-points): 61 s on 4 vCPUs (Intel Xeon).", "Our DFT code, r²SCAN+rVV10+SOC single point with band energies, 2 runs (7 atoms, 60 k-points): 29 s (bands at 10 k-points) and 4.8 min (with a search for the band edges over many further k-points) on 16 vCPUs.", "Together these used 3.2 vCPU-hours."]}}